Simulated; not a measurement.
{"formula": "Na2AgHgCl5", "space_group": "Cmc2_1", "property": "orbital make-up of the electronic states", "method": {"name": "r²SCAN+rVV10, with Löwdin's projections of the states", "program": "our DFT code", "known_error": "In our tests on 61 crystals, our DFT code and VASP agreed within 0.05 eV on a centre and 1 point on a share nine times in ten, but another choice of orbitals often changes a share by 10 to 60% of itself, and typically moves a centre by 0.1 eV, or by 0.3 for an early metal's d and 0.7 for a metal's p."}, "notes": ["Our DFT code projects the states on free atoms' orbitals, made orthogonal by Löwdin's method, and our own script averages over energy, so counts and shares are approximate.", "A shell's centre is the mean energy of the middle 80% of its filled states, over all its element's atoms, and its marks are the means around their 10% and 90% points. Its count includes its share of the bonds, so a formally empty shell has one too.", "Energies are from the valence-band top, and states are counted down to −12 eV, or −17 for Hg 5d and Cl 3p. A shell may have gaps between its marks, so its centre is a mean and needn't be a level. Weight in a distant band can pull a mark far out, and the centre too.", "The shares of the highest filled and the lowest empty state are means over any states that are degenerate with them. Those within 0.3 eV can differ, since a flatter band nearby can outweigh that state.", "These states are calculated without spin–orbit coupling, which would split Hg 5d.", "The remaining notes are on the crystal's structure and ground state.", "r²SCAN+rVV10 puts Cu's and Ag's filled d levels too high, so such a compound's gap is typically 1 to 2 eV too narrow, and can close."], "caution": "Some of these results are doubtful; see the notes after them.", "structure": {"cell": {"a": 3.911, "b": 15.874, "c": 13.982}, "sites": [["Na", "4a", 0, 0.07, 0], ["Na", "4a", 0, 0.1456, 0.4047], ["Ag", "4a", 0, 0.4426, 0.2354], ["Hg", "4a", 0, 0.2479, 0.634], ["Cl", "4a", 0, 0.0886, 0.6091], ["Cl", "4a", 0, 0.2455, 0.9858], ["Cl", "4a", 0, 0.2734, 0.2678], ["Cl", "4a", 0, 0.4039, 0.6383], ["Cl", "4a", 0, 0.4837, 0.8945]], "relaxed_in": "r²SCAN+rVV10", "starting_structure": "a calculated one from the Alexandria database"}, "values": {"filled_shells": {"Ag 4d": {"electrons_per_atom": 9.9, "centre_eV": -1.64, "lower_mark_eV": -3.3, "upper_mark_eV": -0.3}, "Hg 5d": {"electrons_per_atom": 10.0, "centre_eV": -5.76, "lower_mark_eV": -6.3, "upper_mark_eV": -3.8}, "Cl 3p": {"electrons_per_atom": 5.7, "centre_eV": -2.33, "lower_mark_eV": -4.1, "upper_mark_eV": -0.8}}, "shares_within_0.3_eV_of_the_valence_band_top_percent": {"Cl 3p": 49, "Ag 4d": 46, "Hg 5d": 2, "the rest": 3}, "shares_within_0.3_eV_of_the_conduction_band_bottom_percent": {"Cl 3p": 26, "Ag 4d": 1, "the rest": 73}, "shares_of_the_highest_filled_state_percent": {"Cl 3p": 49, "Ag 4d": 46, "Hg 5d": 1, "the rest": 3}, "shares_of_the_lowest_empty_state_percent": {"Cl 3p": 22, "Ag 4d": 1, "the rest": 77}}, "ground_state": {"method": "r²SCAN+rVV10", "program": "our DFT code", "energy_above_hull_meV_per_atom": 46, "magnetic_order": "none"}, "notes_on_the_results": {"notes": ["The rest of the states lies in shells that aren't named, such as most elements' outer s, or in no orbital, as between the atoms. At the conduction-band bottom it is so large that the named shells are a poor description. Most metals' empty p shells aren't projected on, so their neighbours' counts and shares take in part of that weight."]}, "run_times": {"this_property": ["Our DFT code, r²SCAN+rVV10 single point with density of states (18 atoms, 147 k-points, 900-point k-mesh for the density of states): 2.0 min on 16 vCPUs (Intel Xeon)."]}}